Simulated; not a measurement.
{"formula": "Y4In3Ga", "space_group": "Pmm2", "property": "relaxed structure and formation energy", "method": {"name": "r²SCAN", "program": "dft", "known_error": "On alloys and other crystals with few anions or none in our tests, it missed measured formation enthalpies by 0.05 eV per atom and volumes by 1.5% on average. Its competing phases and elements may have used any of our builds. Put on one zero, their energies agreed within 0.13 meV per atom in nine of ten, but about one magnetic run in fifty ended in another state."}, "notes": ["A learned potential took the relaxation's first steps, and DFT finished it. No distortion of lower symmetry was looked for, except any that an order of spins or orbitals brings, so the crystal may be unstable against one.", "The hull is built from a list of measured and predicted phases of these elements, in the same method. Most of those were relaxed by a learned potential and then loosely by DFT, which in a few left the potential's cell as it was.", "In our tests the cohesive energies of 22 transition metals missed by 0.4 eV per atom on average, and a compound carries its elements' errors in proportion.", "The states at the Fermi level are averaged over about 0.1 eV.", "A label such as Y1 counts that element's sites, in the structure's order.", "The formation energy is relative to hcp Y (ferromagnetic in r²SCAN, unlike the real metal; the moments lower that metal by about 40 meV per Y atom), tetragonal In and α-Ga."], "caution": "Some of these results are doubtful; see the notes after them.", "structure": {"cell": {"a": 4.286, "b": 4.492, "c": 11.31}, "sites": [["Y", "1a", 0, 0, 0], ["Y", "1b", 0, 0.5, 0.4952], ["Y", "1c", 0.5, 0, 0.2675], ["Y", "1d", 0.5, 0.5, 0.7823], ["In", "1a", 0, 0, 0.7201], ["In", "1b", 0, 0.5, 0.2106], ["In", "1c", 0.5, 0, 0.5511], ["Ga", "1d", 0.5, 0.5, 0.0536]], "relaxed_in": "r²SCAN", "before_relaxation": {"source": "a guess, made by putting other elements into another crystal's structure, and relaxing or resizing it with learned potentials", "space_group": "Pmm2", "cell": {"a": 4.355, "b": 4.38, "c": 11.294}, "sites": [["Y", "1a", 0, 0, 0], ["Y", "1b", 0, 0.5, 0.4956], ["Y", "1c", 0.5, 0, 0.271], ["Y", "1d", 0.5, 0.5, 0.781], ["In", "1a", 0, 0, 0.7204], ["In", "1b", 0, 0.5, 0.2109], ["In", "1c", 0.5, 0, 0.5533], ["Ga", "1d", 0.5, 0.5, 0.0549]]}}, "values": {"formation_energy_eV_per_atom": -0.64, "energy_above_hull_meV_per_atom": 17, "cohesive_energy_eV_per_atom": 3.95, "band_gap_eV": 0.0, "states_at_fermi_level_per_eV_per_atom": 0.6, "unenhanced_sommerfeld_coefficient_mJ_per_K2_per_mol_of_atoms": 1.42, "density_g_per_cm3": 5.87, "volume_Å3_per_atom": 27.22, "magnetic_order": "ferromagnetic", "kind_of_order_is_decided_in_this_method": true, "net_moment_μB_per_formula_unit": 0.87, "dimensions_of_bonding": 3, "is_polar": true, "nearest_neighbours_Å": {"In–Ga": 2.78, "In–In": 2.87, "Y–Ga": 3.07, "Y–In": 3.17}, "neighbours": {"Y1": "4 Ga at 3.16 Å, 3 In (1 at 3.17 and 2 at 3.27 Å) and 2 Y at 3.71 Å", "Y2": "7 In (4 at 3.17, 1 at 3.22 and 2 at 3.39 Å)", "Y3": "5 In (4 at 3.17 and 1 at 3.21 Å), 2 Ga at 3.30 Å and 2 Y at 3.71 Å", "Y4": "1 Ga at 3.07 Å and 6 In (4 at 3.18 and 2 at 3.45 Å)", "In1 and In3": "2 In at 2.87 Å (97° apart) and 7 Y at 3.17 to 3.45 Å", "In2": "2 Ga at 2.78 Å (101° apart) and 7 Y (4 at 3.17, 1 at 3.22 and 2 at 3.27 Å)", "Ga": "2 In at 2.78 Å (101° apart) and 7 Y (1 at 3.07, 4 at 3.16 and 2 at 3.30 Å)"}, "lowest_mixture_of_other_formulas": [{"formula": "YIn", "space_group": "Cmcm", "share_of_atoms": 0.75, "formation_energy_eV_per_atom": -0.621, "structure_is_by_analogy": true}, {"formula": "YGa", "space_group": "Cmcm", "share_of_atoms": 0.25, "formation_energy_eV_per_atom": -0.764, "structure_is_from": "the Materials Project"}], "energy_above_that_mixture_meV_per_atom": 17}, "notes_on_the_results": {"notes": ["The YIn in the mixture lies 17 meV per atom below a measured form, which is in space group Pm-3m (COD 1539397).", "Learned potentials relaxed some other structures of this formula and put them higher, and DFT didn't calculate them, so one may still be lower. The nearest is in space group P4/mmm, and is estimated to lie about 30 meV per atom higher.", "The relaxed crystal is itself among the listed phases, one built by analogy with a form of Y₄GaGe₃.", "DFT often gives a metal weak moments that the real one lacks, so this one's may not be real."]}, "run_times": {"relaxation_and_ground_state": ["The learned potential PET-MAD, first guess at the structure, which DFT may not use (8 atoms): 10 s on 4 vCPUs (Intel Xeon).", "r²SCAN single point, 12 runs (8 atoms): from 12 s (210 k-points, light settings) to 49 s (210 k-points, spin-polarised, light settings) on 4 vCPUs, summing to 4.7 min.", "r²SCAN single point (8 atoms, 384 k-points, spin-polarised): 22 s on 16 vCPUs (AMD EPYC).", "r²SCAN relaxation, 3 runs (8 atoms): from 11 s (196 k-points, 4 steps) to 31 s (384 k-points, 5 steps) on 16 vCPUs (Intel Xeon), summing to 65 s.", "r²SCAN single point with band energies (8 atoms, 384 k-points, bands at 207 k-points, spin-polarised): 24 s on 16 vCPUs (AMD EPYC).", "Together these used 49 vCPU-minutes."]}}